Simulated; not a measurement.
{"material": "amorphous SiO₂/largely crystalline HfO₂ with an oxide layer of Nb, at 10.9×10¹⁴ cations/cm²", "family": "thinner and thicker dipole layers between amorphous silica and largely crystalline hafnia", "design": {"dopant": "Nb", "codopant": null, "share": 50, "cations": 12}, "added_cations_1e14_per_cm2": {"Nb": 10.88}, "method": "Learned potentials made this structure. NEP89 quenched the two films, and PET-MAD relaxed them, and then, with every mass set to 25 u, melted the middle of the stack at 5000 K, held it at 3200 K for 4.5 ps, cooled it to 1400 K in 9 ps and then to 100 K, and relaxed it. r²SCAN at 500 eV (PAW, Γ point, dipole correction) then relaxed it for up to 12 steps, towards 0.12 eV/Å. Atoms tagged 0 stayed where the potentials put them, and those tagged 2 moved as one body. The undoped stacks' and crystalline oxides' values were calculated beforehand in the DFT code, with the same PAW files. A threshold shift is the vacuum step of a blank, which is the same stack with a layer of HfO₂, less this stack's. The blank's layer has as many cations as this one. What HSE06 adds to the blank is taken from a blank with eight. No cell was tested for whether bonds still join the silica to the hafnia.", "check_against_measurements": "At this dose the method failed its check. With La, Al and Y, mean shifts from the blank were 0.37 V off, where predicting no shift gives 0.29, though the three came out in the measured order. From the stack with no layer, which wasn't the check's zero, they were 0.20 V off. The measured values were interpolated or scaled from other doses, and the other elements and quantities are unchecked at this one. No measured shift was compared for Nb.", "limits": "There is no silicon channel, gate metal or fixed charge, and the layer was put at the interface by hand. The potentials have no explicit long-range electrostatics. PET-MAD's energies favour large dipoles more than r²SCAN's do, so it probably exaggerates differences between layers. The slab's free faces can set its gap. The melt's height is fixed by an assumed volume for each oxide, which the added thickness mostly repeats.", "note": "This is one small glass. Its step scatters from glass to glass by 0.6 to 1.2 V, depending on the layer, so only the mean of many is a prediction. A state's shares are as the DFT code divides it among the atoms, and another division would give other shares.", "zero_of_the_shifts": "The blank only adds HfO₂ to HfO₂, which should shift nothing, yet its vacuum step lies 0.41 ± 0.05 V from that of the stack with no layer, for an unknown cause. So the zero of these shifts is unsure by about that much, and those from the blank were mostly more negative than the measured ones.", "threshold_shift_of_all_cells_V": {"mean": -0.447, "standard_error": 0.063, "cells": 127, "mean_from_the_stack_with_no_layer": -0.03}, "r2SCAN": {"vacuum_step_hafnia_less_silica_eV": -1.389, "slab_gap_eV": 2.919, "highest_filled_state_shares": {"O": 0.94, "Si": 0.05, "Hf": 0.0, "Nb": 0.01}, "lowest_empty_state_shares": {"O": 0.32, "Si": 0.01, "Hf": 0.01, "Nb": 0.66}, "threshold_shift_V": -0.367, "largest_force_left_eV_per_angstrom": 0.099, "dopants": {"Nb": {"effective_coordination_number": 4.69, "oxygen_bond_angstrom": 1.917, "share_of_its_oxygens_on_Si": 0.16, "share_of_its_oxygens_on_Hf": 0.51}}, "Si_O_Si_bridges": 44, "oxygens_on_one_Si": 9, "O_O_bonds": 0}, "structure_from_the_learned_potentials": {"cell_angstrom": [10.5, 10.5, 31.0], "elements": "O Si O Si O O O O O O Si O Si O O O O Si O Si O O O Si O O Si O O O O Si Si Si O O Si O Si O O O O O O O Si Si Si O Si O Si Si O Si O O O O Si O Si Si O O O O O O Si O O Hf O O Hf Hf Hf Hf O Hf O O Hf O Hf Hf Hf Hf O Hf O O O Hf O O Hf Hf O O O O O O O O O O O Hf Hf O O O O O Hf O Hf Hf O Hf Hf O O O Hf O O O O O O O Hf O O O O O O O O O O Nb Nb Nb O O O O O Nb O O Nb O Nb O O O O O O O Nb O O O O O Nb O O Nb O Nb O O Nb Nb O O", "tags": "011100111010010010100100011001100000111000110001110100000111101111111011211212222112122221111221122112222122121211212221211211122221121111121211111111111111111111111111111111111111111111", "positions_angstrom": [[3.092, 1.121, 7.396], [9.308, 9.245, 10.754], [5.267, 5.6, 9.667], [6.239, 9.809, 10.687], [2.183, 6.984, 5.605], [3.866, 6.94, 7.645], [1.135, 1.923, 9.571], [9.648, 8.426, 9.363], [3.264, 0.897, 11.318], [9.058, 6.115, 8.314], [3.121, 9.902, 10.668], [5.565, 9.463, 7.238], [1.804, 0.98, 8.362], [9.563, 4.093, 10.112], [3.583, 2.873, 5.582], [0.832, 9.074, 6.243], [8.915, 1.695, 9.905], [8.568, 6.41, 6.804], [2.264, 10.147, 9.278], [7.041, 9.083, 7.799], [3.903, 4.361, 7.879], [6.073, 9.41, 12.367], [1.005, 6.893, 7.916], [4.42, 4.039, 6.365], [9.868, 6.897, 5.914], [7.397, 6.74, 12.784], [4.65, 1.712, 11.476], [9.535, 0.22, 5.235], [8.294, 2.97, 7.865], [10.329, 2.368, 11.966], [4.583, 9.288, 10.411], [8.001, 0.454, 5.768], [0.483, 0.132, 5.97], [3.167, 1.306, 5.791], [6.786, 10.088, 5.03], [8.024, 4.979, 6.181], [1.838, 5.727, 10.927], [8.413, 3.862, 20.046], [5.6, 4.316, 10.617], [7.524, 7.674, 7.046], [7.779, 2.079, 5.589], [0.487, 0.898, 7.417], [6.75, 8.913, 9.352], [0.509, 7.607, 13.835], [7.997, 10.326, 7.297], [5.934, 3.531, 6.571], [3.774, 6.914, 6.001], [8.379, 3.153, 9.47], [10.265, 4.018, 11.565], [0.48, 6.499, 10.451], [7.532, 3.424, 6.513], [4.907, 7.102, 13.27], [3.947, 5.738, 8.752], [5.308, 9.598, 5.641], [4.627, 8.132, 5.289], [0.841, 7.464, 6.393], [4.285, 0.281, 5.223], [5.891, 0.932, 10.789], [2.358, 9.042, 11.907], [10.48, 10.382, 10.88], [10.388, 1.433, 10.515], [4.343, 5.45, 5.537], [10.296, 6.962, 9.033], [4.212, 5.717, 12.842], [7.039, 3.723, 10.181], [2.908, 6.231, 12.018], [1.34, 4.313, 11.509], [2.624, 5.626, 9.577], [10.067, 6.134, 17.623], [1.712, 0.873, 5.158], [3.78, 1.531, 14.329], [4.534, 3.097, 10.622], [3.83, 3.147, 23.963], [9.132, 9.997, 21.799], [0.743, 8.786, 18.71], [9.03, 8.393, 25.918], [3.98, 6.722, 21.886], [10.327, 3.142, 25.546], [2.416, 8.394, 24.445], [5.079, 3.142, 25.547], [6.551, 10.142, 24.156], [3.411, 2.708, 17.705], [3.187, 7.518, 17.27], [9.079, 6.641, 23.96], [1.344, 8.588, 20.724], [9.03, 1.395, 25.918], [10.327, 6.642, 25.546], [10.328, 10.141, 25.547], [7.664, 1.392, 24.442], [9.44, 6.542, 21.856], [5.136, 2.176, 18.403], [3.924, 3.023, 21.81], [10.489, 2.542, 20.333], [9.079, 10.141, 23.96], [3.781, 8.395, 25.921], [3.861, 9.096, 16.037], [3.708, 4.951, 14.181], [3.781, 4.899, 25.922], [2.415, 4.895, 24.446], [4.18, 10.236, 21.831], [5.182, 8.526, 21.961], [0.971, 4.892, 25.968], [3.781, 1.396, 25.92], [9.03, 4.894, 25.919], [1.302, 6.644, 24.157], [8.472, 9.213, 19.986], [9.081, 3.143, 23.96], [6.224, 8.392, 25.966], [5.55, 7.875, 18.857], [6.552, 3.142, 24.157], [10.139, 3.436, 14.582], [5.078, 10.142, 25.547], [0.732, 10.271, 17.275], [1.839, 9.524, 15.79], [6.223, 1.392, 25.969], [7.524, 1.695, 18.895], [1.301, 3.143, 24.159], [1.302, 10.144, 24.158], [7.665, 4.892, 24.442], [0.151, 6.936, 20.163], [2.414, 1.394, 24.446], [6.718, 8.256, 20.591], [7.853, 8.367, 22.331], [7.664, 8.393, 24.443], [9.304, 3.359, 21.882], [3.247, 6.778, 19.975], [2.471, 1.484, 22.198], [3.83, 10.144, 23.962], [5.078, 6.642, 25.546], [6.551, 6.642, 24.155], [3.83, 6.645, 23.962], [7.765, 7.436, 17.605], [5.799, 10.189, 20.145], [0.972, 8.393, 25.97], [10.431, 8.327, 22.196], [5.692, 3.716, 21.139], [1.691, 1.342, 20.229], [8.992, 5.969, 15.059], [0.011, 4.901, 22.094], [0.972, 1.392, 25.97], [5.855, 6.371, 21.18], [6.223, 4.891, 25.968], [8.465, 1.393, 22.182], [2.656, 8.294, 22.282], [2.011, 1.254, 18.116], [2.268, 2.118, 13.907], [3.152, 4.909, 22.28], [6.376, 8.151, 13.591], [4.415, 6.546, 18.452], [10.101, 4.83, 15.969], [7.92, 4.92, 22.277], [4.527, 10.231, 17.5], [0.402, 10.407, 20.967], [4.982, 6.107, 16.423], [8.213, 8.431, 14.466], [1.745, 8.922, 13.725], [8.15, 6.641, 20.111], [3.012, 7.607, 14.717], [7.796, 8.75, 16.368], [3.736, 10.389, 14.378], [9.202, 6.835, 13.249], [4.769, 1.984, 13.108], [5.854, 8.639, 15.431], [9.481, 3.509, 17.28], [3.053, 2.841, 19.943], [2.844, 10.092, 20.298], [7.934, 9.982, 11.023], [0.56, 10.418, 13.537], [9.594, 7.546, 18.637], [0.231, 1.191, 15.828], [5.396, 4.893, 12.12], [5.075, 1.407, 22.108], [9.96, 0.818, 18.438], [5.746, 5.111, 18.782], [9.182, 2.427, 18.779], [9.619, 8.958, 16.882], [9.583, 5.109, 12.534], [3.28, 5.901, 15.778], [9.479, 8.113, 11.908], [5.963, 0.526, 18.488], [1.305, 5.368, 15.692], [7.175, 10.335, 17.101], [0.489, 1.761, 14.147], [6.778, 4.888, 20.324], [3.145, 4.671, 17.414], [3.926, 2.157, 15.817]]}, "structure_after_r2SCAN": {"cell_angstrom": [10.5, 10.5, 31.0], "elements": "O Si O Si O O O O O O Si O Si O O O O Si O Si O O O Si O O Si O O O O Si Si Si O O Si O Si O O O O O O O Si Si Si O Si O Si Si O Si O O O O Si O Si Si O O O O O O Si O O Hf O O Hf Hf Hf Hf O Hf O O Hf O Hf Hf Hf Hf O Hf O O O Hf O O Hf Hf O O O O O O O O O O O Hf Hf O O O O O Hf O Hf Hf O Hf Hf O O O Hf O O O O O O O Hf O O O O O O O O O O Nb Nb Nb O O O O O Nb O O Nb O Nb O O O O O O O Nb O O O O O Nb O O Nb O Nb O O Nb Nb O O", "tags": "011100111010010010100100011001100000111000110001110100000111101111111011211212222112122221111221122112222122121211212221211211122221121111121211111111111111111111111111111111111111111111", "positions_angstrom": [[3.092, 1.121, 7.396], [9.371, 9.253, 10.75], [5.306, 5.65, 9.61], [6.291, 9.878, 10.694], [2.183, 6.984, 5.605], [3.866, 6.94, 7.645], [1.15, 1.941, 9.562], [9.678, 8.436, 9.35], [3.338, 0.979, 11.306], [9.058, 6.115, 8.314], [3.18, 9.974, 10.681], [5.565, 9.463, 7.238], [1.804, 0.98, 8.362], [9.651, 4.08, 10.093], [3.583, 2.873, 5.582], [0.832, 9.074, 6.243], [8.93, 1.714, 9.931], [8.568, 6.41, 6.804], [2.296, 10.175, 9.3], [7.041, 9.083, 7.799], [3.903, 4.361, 7.879], [6.105, 9.563, 12.403], [1.005, 6.893, 7.916], [4.42, 4.039, 6.365], [9.868, 6.897, 5.914], [7.478, 6.805, 12.738], [4.719, 1.805, 11.448], [9.535, 0.22, 5.235], [8.294, 2.97, 7.865], [10.388, 2.387, 11.975], [4.643, 9.364, 10.431], [8.001, 0.454, 5.768], [0.483, 0.132, 5.97], [3.167, 1.306, 5.791], [6.786, 10.088, 5.03], [8.024, 4.979, 6.181], [1.865, 5.753, 10.931], [8.565, 3.862, 19.99], [5.664, 4.386, 10.572], [7.524, 7.674, 7.046], [7.779, 2.079, 5.589], [0.487, 0.898, 7.417], [6.782, 8.968, 9.357], [0.605, 7.628, 13.839], [7.997, 10.326, 7.297], [5.934, 3.531, 6.571], [3.774, 6.914, 6.001], [8.427, 3.177, 9.464], [10.319, 4.03, 11.568], [0.5, 6.496, 10.437], [7.532, 3.424, 6.513], [4.997, 7.217, 13.15], [3.947, 5.738, 8.752], [5.308, 9.598, 5.641], [4.627, 8.132, 5.289], [0.841, 7.464, 6.393], [4.285, 0.281, 5.223], [5.968, 1.012, 10.778], [2.442, 9.114, 11.921], [10.521, 10.407, 10.872], [10.413, 1.456, 10.523], [4.343, 5.45, 5.537], [10.3, 6.96, 9.029], [4.284, 5.83, 12.776], [7.115, 3.805, 10.173], [2.948, 6.313, 11.982], [1.39, 4.35, 11.555], [2.638, 5.589, 9.584], [10.207, 6.306, 17.543], [1.712, 0.873, 5.158], [3.979, 1.733, 14.379], [4.603, 3.166, 10.557], [4.048, 3.244, 23.908], [9.374, 10.085, 21.749], [0.965, 8.915, 18.648], [9.248, 8.491, 25.863], [4.178, 6.83, 21.845], [10.545, 3.24, 25.491], [2.634, 8.492, 24.39], [5.297, 3.24, 25.492], [6.769, 10.24, 24.1], [3.721, 2.878, 17.725], [3.394, 7.629, 17.221], [9.297, 6.739, 23.905], [1.57, 8.676, 20.671], [9.248, 1.493, 25.862], [10.545, 6.739, 25.49], [10.546, 10.239, 25.492], [7.882, 1.49, 24.387], [9.624, 6.65, 21.798], [5.464, 2.308, 18.426], [4.09, 3.106, 21.753], [10.768, 2.749, 20.394], [9.297, 10.239, 23.905], [3.999, 8.493, 25.866], [4.092, 9.248, 15.989], [3.82, 5.079, 14.128], [3.999, 4.997, 25.867], [2.633, 4.993, 24.391], [4.354, 10.358, 21.771], [5.375, 8.643, 21.852], [1.189, 4.99, 25.913], [3.999, 1.493, 25.865], [9.248, 4.992, 25.863], [1.52, 6.742, 24.102], [8.756, 9.243, 19.897], [9.299, 3.24, 23.904], [6.442, 8.489, 25.911], [5.697, 7.937, 18.824], [6.77, 3.24, 24.102], [10.322, 3.528, 14.607], [5.296, 10.239, 25.492], [0.958, 10.414, 17.213], [2.051, 9.675, 15.727], [6.441, 1.49, 25.913], [7.95, 1.63, 18.657], [1.519, 3.24, 24.103], [1.52, 10.242, 24.103], [7.883, 4.99, 24.387], [0.326, 7.058, 20.091], [2.632, 1.491, 24.391], [6.916, 8.334, 20.514], [8.056, 8.472, 22.255], [7.882, 8.491, 24.388], [9.508, 3.471, 21.854], [3.362, 6.937, 19.962], [2.696, 1.554, 22.124], [4.048, 10.241, 23.907], [5.296, 6.739, 25.491], [6.769, 6.74, 24.1], [4.048, 6.743, 23.907], [7.928, 7.643, 17.592], [6.119, 10.284, 20.033], [1.19, 8.49, 25.915], [10.649, 8.404, 22.15], [5.864, 3.836, 21.107], [1.856, 1.409, 20.057], [9.138, 6.043, 15.041], [0.196, 5.032, 22.053], [1.19, 1.489, 25.915], [6.028, 6.464, 21.134], [6.441, 4.989, 25.913], [8.699, 1.482, 22.111], [2.87, 8.415, 22.242], [2.359, 1.387, 17.926], [2.38, 2.151, 14.088], [3.35, 5.009, 22.225], [6.472, 8.238, 13.538], [4.52, 6.634, 18.444], [10.307, 4.954, 15.98], [8.113, 5.019, 22.212], [4.751, 10.344, 17.474], [0.667, 10.499, 21.013], [5.181, 6.18, 16.334], [8.355, 8.496, 14.377], [1.826, 8.948, 13.731], [8.316, 6.695, 20.056], [3.175, 7.741, 14.681], [8.011, 8.873, 16.276], [4.074, 10.616, 14.486], [9.274, 6.863, 13.236], [4.834, 2.175, 13.053], [6.009, 8.666, 15.377], [9.857, 3.616, 17.326], [3.249, 2.92, 19.867], [3.056, 10.191, 20.196], [7.987, 9.961, 11.053], [0.673, 10.477, 13.553], [9.781, 7.732, 18.602], [0.168, 1.218, 15.834], [5.454, 4.982, 12.062], [5.292, 1.507, 21.998], [10.567, 1.014, 18.69], [5.913, 5.215, 18.738], [9.493, 2.55, 18.805], [9.802, 9.155, 16.862], [9.613, 5.116, 12.52], [3.484, 6.018, 15.75], [9.613, 8.132, 11.894], [6.22, 0.632, 18.39], [1.517, 5.424, 15.702], [7.315, 10.464, 16.877], [0.582, 1.819, 14.173], [6.953, 4.981, 20.265], [3.375, 4.86, 17.479], [4.244, 2.462, 15.798]]}, "run_times": ["melt and quench of 2 cells with the learned potential PET-MAD, 64 runs (186 atoms): 3,165 to 6,610 s each on 4 vCPUs (AMD EPYC, Intel Xeon).", "r²SCAN relaxation, 128 runs (186 atoms): 113 to 1,153 s each on 16 vCPUs (AMD EPYC, Intel Xeon).", "HSE06 single point, 4 runs (186 atoms): 591 to 1,228 s each on 16 vCPUs (AMD EPYC, Intel Xeon)."]}